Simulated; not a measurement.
{"formula": "Rb2Ac2HfS6", "space_group": "C2/m", "property": "refractive index and optical absorption", "method": {"name": "r²SCAN+rVV10 by independent particles, moved to HSE06's gap, without excitons, local fields, phonons or spin–orbit coupling", "program": "dft", "known_error": "In our tests on 54 crystals with direct gaps over 1.2 eV, it missed the refractive index measured below the gap by 3% on average, while Abbe numbers were about a quarter too high, and absorption near the edge was often only half the measured."}, "notes": ["The onsets share the error of HSE06's gap. In our tests on 150 semiconductors to which it gave 1 to 4 eV, HSE06 missed the measured gap by 0.3 eV on average, and was up to about 1 eV too narrow in ionic ones.", "Coordinates of k are in the reciprocal axes of the conventional cell.", "The remaining notes are on the crystal's structure and ground state.", "The gap in r²SCAN+rVV10 is typically 20 to 30% too narrow, by our tests."], "structure": {"cell": {"a": 7.345, "b": 12.432, "c": 8.07, "beta": 107.66}, "sites": [["Rb", "4g", 0, 0.1717, 0], ["Ac", "4h", 0, 0.3349, 0.5], ["Hf", "2c", 0, 0, 0.5], ["S", "4i", 0.2226, 0, 0.3077], ["S", "8j", 0.212, 0.1483, 0.6921]], "relaxed_in": "r²SCAN+rVV10", "starting_structure": "a calculated one from the Alexandria database"}, "values": {"refractive_index_at_long_wavelengths": 2.13, "electronic_permittivity": 4.55, "refractive_index_at_589_nm": 2.24, "refractive_index_at_589_nm_by_polarisation": {"perpendicular to the ab plane": 2.12, "along a": 2.29, "along b": 2.3}, "birefringence_at_long_wavelengths": 0.141, "birefringence_at_589_nm": 0.178, "abbe_number": 14, "onset_of_direct_absorption_at_1_per_μm_eV": 3.62, "onset_above_band_gap_eV": 0.21, "onset_of_direct_absorption_at_10_per_μm_eV": 3.8, "direct_absorption_at_589_nm_per_μm": 0, "efficiency_of_an_ideal_solar_cell_0.5_μm_thick_by_direct_absorption_percent": 0.8}, "ground_state": {"method": "r²SCAN+rVV10", "program": "dft", "energy_above_hull_meV_per_atom": 73, "magnetic_order": "none"}, "notes_on_the_results": {"notes": ["Every transition is moved up by 0.62 eV, which makes the least direct gap 3.42 eV, as in HSE06. That is also its band gap.", "The transition across r²SCAN+rVV10's least direct gap, at the zone-boundary point k = (0, 1, 0), is forbidden or nearly so: its Kane energy 2|p|²/m is under 0.01 eV. The first transition at that point whose mean Kane energy is 1 eV or more lies 0.20 eV higher.", "Some polarisation reaches 1 per μm at 3.60 eV, and at 3.74 eV all of them do, a spread of 0.14 eV. The first polarisation lies along b and the last nearly perpendicular to the ab plane, 90° apart.", "Up to 10 eV, the mean ε₂, smoothed by 0.1 eV, has 5 peaks, of which the lowest in energy and the most prominent are 6.0 at 4.2 eV, 4.3 at 5.0 eV, 5.9 at 7.8 eV and 5.1 at 9.0 eV.", "Spin–orbit coupling, which is left out, narrows the band gap by 0.06 eV, but hardly changes the least direct one."]}, "run_times": {"this_property": ["HSE06 single point with band energies (11 atoms, 24 k-points, bands at 3 k-points): 46 s on 16 vCPUs (Intel Xeon).", "r²SCAN+rVV10 single point with independent-particle optics, 2 runs (11 atoms, 48 k-points): 82 s (1 k-point for the optics, 55 empty bands) and 14 min (91 empty bands, k·p interpolation between the k-points) on 4 vCPUs (Intel Xeon).", "Together these used 72 vCPU-minutes."]}}